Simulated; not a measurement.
{"material": "amorphous HfAl₂O₅", "defect": "Ba in place of Al", "method": "These results are calculated by density functional theory, in the hybrid HSE06 unless a key names another functional. The film is modelled by 6 periodic cells, with no surface, which were chosen from 8 for a low energy and a wide gap. First the learned potential PET-MAD-S 1.6 quenched them from the melt at about 70 K/ps, with springs to keep hot anions from pairing. r²SCAN then aged each by keeping whichever of over 100 local disturbances lowered it, and r²SCAN+rVV10 relaxed it to zero stress. Plain r²SCAN then relaxed its atoms once more. Each site is a random Al atom of a cell. The film only relaxes about the defect, and isn't melted or annealed with it, so an impurity that was there during growth may be bonded otherwise. Our plane-wave PAW DFT code relaxed each charge at fixed volume and spin, first in r²SCAN (500 eV) from distorted starts and from the neighbouring charges' structures, and then in HSE06 (450 eV) from the best of those, at the k-point (¼, ¼, ¼), with Γ too for the band edges. Spin–orbit coupling and zero-point motion are left out. Charged cells have Kumagai and Oba's correction, and vertical levels that of Gake et al., both in our own code, with the film's dielectric constants from perturbation theory in r²SCAN, at Γ in one to three of its cells.", "known_error": "In our tests, mostly on vacancies, H and main-group guests in oxides and nitrides, a site's thermodynamic level in HSE06 moved by 0.05 eV in VASP at the same structures (root mean square), by 0.2 in a cell four times as large, and by 0.2 with 60% more starts, which moved a mean of six sites by 0.1. Most hardly moved, and a few by 1 eV or more. Those starts moved HSE06's vertical levels by 0.4 eV, and formation energies in both HSE06 and r²SCAN by 0.2, apart from two sites in Si₃N₄. Where we compared them, HSE06's gaps of such cells lay from about 1.5 eV under measured ones (SiO₂ and AlN) to about 1 over (Nb₂O₅), so whether a level near an edge is in a real film's gap isn't settled.", "check_against_measurements": "In HSE06, eleven vertical levels in amorphous oxides were 0.9 eV from measured absorption, photoemission and detrapping energies (root mean square), which misses our bar of 0.6, though an absorption also has the attraction that these leave out. The error in a change was 1.2 eV, against 2.1 for predicting none. HSE06's thermodynamic levels in two silicate glasses failed against redox potentials in melts: under 80% of pairs were in order, and changes were worse than predicting none. A melt compensates each charge and these cells don't, and the errors follow the defect's charge, by about 1 eV for each unit.", "definitions": "A level is the Fermi level at which two relaxed charges are equal in energy, whatever barrier lies between them. A vertical level keeps the atoms of its first charge, and has no attraction between electron and hole. Each method's edges are its own highest filled and lowest empty levels of the same cell with nothing added. They can be tail states, and they and the film's own traps can lie on the miscoordinated atoms that a fast quench leaves. U is the level at which a charge gains an electron less that at which it loses one. It is given only at sites where every carrier is on or beside the defect, and the spin on the Ba changes in both steps with no bond between anions made or broken, so its mean needn't be the difference of the mean levels. A carrier counts as spread if under about half of it lies in a sphere of 15 atoms' volume. So small a cell can't hold a shallow, hydrogen-like state. A state with no unpaired electron is spin-restricted. Each method has its own state of each charge, which is the lowest that it found, except that one with a spread carrier has to be 0.7 eV lower to count, and one with a carrier trapped elsewhere 0.5 eV. Charges that weren't tried can be lower, as the film itself can trap further carriers. A bond is any contact within 0.45 Å of the covalent radii's sum that no third atom bridges at over 80°. Formation energies have the Fermi level at the method's own valence edge, and exchange atoms with bcc Ba and fcc Al. They leave out what the glass itself gained, where undoing the defect shows a gain. If the Ba held all the change, its formal valence would be the charge plus 3. An atom's spin or share is that in its Voronoi cell.", "charges_tried": ["0", "−1"], "site": "2 of 6", "place_angstrom": [4.65, 0.27, 1.13], "bonds_of_the_Al_that_was_there_in_r2scan": "O at 1.75, O at 1.77, O at 1.82, O at 1.88 Å", "the_host_cells_atoms_by_number_of_bonds_in_r2scan": {"Al": {"4": 13, "5": 8, "6": 7}, "Hf": {"6": 6, "7": 7, "8": 1}, "O": {"2": 2, "3": 49, "4": 19}}, "structure_before_relaxing_made_from_the_r2scan_host": {"lattice_angstrom": [[10.732, -0.236, -0.228], [-0.23, 10.615, 0.02], [-0.227, 0.023, 10.949]], "positions_angstrom": {"Al1": [4.7, 9.43, 9.65], "Al2": [2.92, 1.14, 8.83], "Al3": [5.49, 3.4, 0.52], "Al4": [5.31, 6.59, 3.25], "Al5": [2.24, 4.52, 8.93], "Al6": [5.73, 9.26, 7.14], "Al7": [6.22, 8.2, 0.74], "Al8": [2.58, 7.55, 4.81], "Al9": [5.25, 9.54, 4.17], "Al10": [9.05, 7.23, 0.06], "Al11": [7.95, 2.32, 3.15], "Al12": [4.5, 2.11, 3.25], "Al13": [7.86, 7.38, 3.32], "Al14": [5.04, 6.18, 6.59], "Al15": [5.91, 1.43, 9.15], "Al16": [9.43, 2.27, 7.7], "Al17": [-0.6, 1.37, 5.15], "Al18": [2.67, 4.89, 3.55], "Al19": [5.08, 3.78, 8.22], "Al20": [10.55, 3.86, 3.59], "Al21": [0.62, 2.43, 10.45], "Al22": [8.09, 4.91, 1.52], "Al23": [1.06, 1.83, 2.57], "Al24": [8.66, 4.99, 9.36], "Al25": [5.43, 4.01, 4.84], "Al26": [6.66, 6.83, 8.88], "Al27": [0.74, 5.28, 6.14], "Hf28": [8.53, -0.19, 9.1], "Hf29": [0.55, 10.45, 7.16], "Hf30": [2.9, 3.01, 6.3], "Hf31": [6.69, 1.67, 5.87], "Hf32": [3.79, 6.57, 0.07], "Hf33": [2.6, 7.97, 8.03], "Hf34": [10.46, 7.96, 4.89], "Hf35": [9.47, 9.7, 1.72], "Hf36": [1.23, 9.52, 10.48], "Hf37": [2.37, 10.08, 3.18], "Hf38": [0.43, 5.35, 0.76], "Hf39": [8.85, 2.06, 0.38], "Hf40": [9.8, 7.6, 8.19], "Hf41": [8.47, 5.2, 6.17], "O42": [7.37, 1.32, 10.04], "O43": [5.61, 3.12, 9.79], "O44": [8.56, 1.0, 2.12], "O45": [9.34, 3.96, -0.15], "O46": [6.26, 10.12, 8.63], "O47": [1.96, 6.53, 0.77], "O48": [9.52, 6.05, 1.44], "O49": [4.96, 7.33, 1.59], "O50": [9.13, 8.64, 3.42], "O51": [10.24, 9.81, 8.72], "O52": [1.07, 6.51, 4.94], "O53": [5.51, 7.72, 10.0], "O54": [2.69, 1.59, 3.19], "O55": [4.2, 3.96, 3.42], "O56": [10.38, 6.22, 6.79], "O57": [1.9, 4.11, 4.96], "O58": [4.45, 4.78, 0.48], "O59": [4.18, 9.16, 7.9], "O60": [0.35, -0.11, 5.1], "O61": [10.02, 4.21, 5.24], "O62": [8.95, 3.92, 7.9], "O63": [4.89, 0.15, 2.99], "O64": [1.16, 4.1, 10.24], "O65": [5.64, 5.45, 8.22], "O66": [8.44, 1.53, 4.71], "O67": [5.61, 9.82, 0.44], "O68": [3.46, 6.46, 3.61], "O69": [-0.24, 8.7, 0.62], "O70": [7.01, 5.95, 2.56], "O71": [1.09, 4.65, 2.64], "O72": [3.33, 3.12, 8.55], "O73": [2.4, 1.25, 7.08], "O74": [1.44, 8.68, 6.45], "O75": [8.18, 8.29, 9.41], "O76": [8.15, 6.2, 7.97], "O77": [7.16, 3.35, 1.19], "O78": [6.3, 2.51, 3.73], "O79": [7.91, 8.2, 1.21], "O80": [7.03, 3.76, 5.82], "O81": [9.57, 8.8, 6.56], "O82": [0.73, 0.12, 2.37], "O83": [0.29, 2.5, 1.15], "O84": [4.73, 2.02, 1.36], "O85": [9.45, 0.06, -0.01], "O86": [5.92, 10.25, 5.67], "O87": [3.42, 6.95, 6.39], "O88": [2.99, 6.09, 9.05], "O89": [5.65, 2.14, 7.56], "O90": [9.93, 6.18, 9.88], "O91": [-0.16, 1.77, 6.82], "O92": [1.49, 4.33, 7.38], "O93": [4.53, 2.18, 5.2], "O94": [6.24, 8.18, 3.67], "O95": [9.89, 1.83, 9.33], "O96": [4.4, 0.63, 9.7], "O97": [8.98, 3.76, 2.75], "O98": [2.82, 10.04, 1.22], "O99": [1.99, 10.06, 8.61], "O100": [8.11, 1.12, 7.39], "O101": [6.15, 7.59, 7.14], "O102": [7.46, 5.95, 10.43], "O103": [1.76, 1.18, 10.21], "O104": [3.13, 8.56, 10.18], "O105": [1.31, 8.53, 3.74], "O106": [0.9, 7.92, 9.18], "O107": [0.13, 2.37, 3.92], "O108": [3.63, 9.02, 4.52], "O109": [5.69, 5.81, 4.9], "O110": [8.69, 6.62, 4.74], "O111": [4.43, 4.34, 6.48], "Ba112": [4.65, 0.27, 1.13]}}, "gap_in_hse06_ev": 5.89, "gap_in_r2scan_ev": 4.81, "levels": [{"charges": "0/−1", "above_valence_edge_in_hse06_ev": 1.33, "below_conduction_edge_in_hse06_ev": 4.56, "above_valence_edge_in_r2scan_ev": 0.7, "notes_on_hse06": ["Here the spin changes on the atoms beside the Ba, and hardly on the Ba itself."]}], "vertical_levels": [{"from_charge": "0", "to_charge": "−1", "above_valence_edge_in_hse06_ev": 3.51, "below_conduction_edge_in_hse06_ev": 2.38}], "states_in_hse06": [{"charge": "0", "unpaired_electrons": 1, "carriers": "on or beside the defect", "lowest_of_the_charges_tried_at_fermi_levels": "below 1.33 eV", "formation_energy_in_r2scan_ev": 4.61, "bonds_of_the_added_Ba": "O at 2.34, O at 2.42, O at 2.42, O at 2.69, O at 2.79, O at 2.89, O at 3.14 Å", "atoms_with_most_spin": [{"atom": "O67", "spin": 0.59, "from_the_added_atom_angstrom": 2.3, "bonds": "Al at 1.84, Al at 1.87, Ba at 2.34 Å"}, {"atom": "O53", "spin": 0.33, "from_the_added_atom_angstrom": 4.2, "bonds": "Al at 1.74, Al at 1.93, Al at 2.10, Hf at 2.47 Å"}], "other_minima": [{"uncorrected_energy_over_this_in_hse06_ev": 0.19, "unpaired_electrons": 1}, {"uncorrected_energy_over_this_in_hse06_ev": 0.6, "unpaired_electrons": 1, "carriers": "some trapped elsewhere in the film"}], "unpaired_electrons_tried_in_either_method": [1], "starts": {"HSE06": 4, "r²SCAN": 12}, "largest_force_ev_per_angstrom": 0.04, "relaxed_positions_of_atoms_that_moved_over_0.15_angstrom": {"Al1": [4.92, 9.31, 9.41], "Al2": [3.13, 1.11, 8.82], "Al3": [5.61, 3.43, 0.37], "Al6": [5.9, 9.15, 6.96], "Al7": [6.7, 7.31, 0.52], "Al8": [2.45, 7.56, 4.67], "Al10": [9.39, 7.14, 0.24], "Al12": [4.42, 2.19, 3.13], "Al14": [4.88, 6.12, 6.38], "Al15": [6.24, 1.5, 8.88], "Al16": [9.23, 2.26, 7.86], "Al17": [-0.72, 1.37, 5.28], "Al21": [0.65, 2.27, 10.41], "Al23": [1.04, 2.01, 2.63], "Al26": [6.53, 6.78, 8.4], "Hf28": [8.63, -0.43, 9.37], "Hf31": [6.5, 1.74, 5.79], "Hf34": [10.36, 8.03, 5.05], "Hf35": [9.77, 9.48, 1.87], "Hf36": [1.46, 9.51, 10.53], "Hf38": [0.48, 5.04, 0.76], "Hf40": [9.96, 7.56, 8.34], "O42": [7.32, 1.05, 10.2], "O43": [5.92, 3.14, 9.61], "O44": [8.35, 1.11, 2.17], "O46": [6.61, 9.72, 8.42], "O47": [2.05, 6.19, 0.77], "O48": [9.77, 5.89, 1.53], "O49": [5.13, 7.16, 1.4], "O50": [9.03, 8.77, 3.63], "O51": [10.38, 9.79, 8.9], "O53": [5.59, 7.35, 9.76], "O58": [4.61, 4.79, 0.08], "O59": [4.35, 9.0, 7.73], "O60": [0.21, -0.11, 5.3], "O63": [4.75, 0.29, 3.32], "O64": [1.15, 3.93, 10.13], "O65": [5.6, 5.4, 7.99], "O67": [6.35, 9.01, -0.18], "O68": [3.35, 6.51, 3.47], "O69": [0.04, 8.6, 0.79], "O71": [1.12, 4.38, 2.65], "O74": [1.29, 8.67, 6.61], "O75": [8.52, 8.19, 9.73], "O76": [8.15, 6.22, 8.13], "O79": [8.16, 8.01, 1.42], "O81": [9.47, 8.79, 6.79], "O82": [0.76, 0.29, 2.47], "O84": [4.77, 2.26, 1.35], "O85": [9.46, -0.07, 0.28], "O87": [3.28, 6.93, 6.28], "O89": [5.37, 2.11, 7.43], "O90": [10.01, 6.06, 9.94], "O91": [-0.4, 1.7, 6.99], "O95": [9.81, 1.67, 9.43], "O96": [4.75, 0.52, 9.45], "O98": [2.73, 9.7, 1.31], "O99": [2.16, 10.03, 8.59], "O100": [7.71, 1.41, 7.64], "O101": [6.17, 7.45, 6.78], "O102": [7.55, 5.94, 10.86], "O103": [1.91, 1.12, 10.2], "O104": [3.37, 8.54, 10.1], "O105": [1.18, 8.69, 3.82], "O106": [1.06, 7.88, 9.31], "O109": [5.55, 5.82, 4.74], "O111": [4.32, 4.36, 6.36], "Ba112": [5.92, 0.14, 1.21]}}, {"charge": "−1", "unpaired_electrons": 0, "lowest_of_the_charges_tried_at_fermi_levels": "above 1.33 eV", "formation_energy_in_r2scan_ev": 5.31, "correction_included_in_hse06_ev": -0.11, "bonds_of_the_added_Ba": "O at 2.40, O at 2.42, O at 2.43, O at 2.65, O at 2.66, O at 3.01, O at 3.02 Å", "other_minima": [{"uncorrected_energy_over_this_in_hse06_ev": 0.26, "unpaired_electrons": 0}], "unpaired_electrons_tried_in_either_method": [0], "starts": {"HSE06": 2, "r²SCAN": 8}, "largest_force_ev_per_angstrom": 0.033, "relaxed_positions_of_atoms_that_moved_over_0.15_angstrom": {"Al1": [5.11, 9.22, 9.35], "Al2": [3.13, 1.06, 8.78], "Al3": [5.63, 3.44, 0.39], "Al4": [5.33, 6.63, 3.06], "Al6": [5.86, 9.12, 6.84], "Al7": [6.78, 7.54, 0.3], "Al8": [2.49, 7.53, 4.67], "Al10": [9.45, 7.15, 0.32], "Al12": [4.44, 2.18, 3.11], "Al14": [4.86, 6.11, 6.32], "Al15": [6.23, 1.57, 8.85], "Al16": [9.2, 2.27, 7.89], "Al17": [-0.72, 1.38, 5.29], "Al21": [0.67, 2.28, 10.42], "Al23": [1.03, 1.97, 2.65], "Al24": [8.62, 5.03, 9.51], "Al25": [5.38, 4.04, 4.69], "Al26": [6.49, 6.77, 8.33], "Hf28": [8.45, -0.55, 9.49], "Hf29": [0.47, 10.49, 7.35], "Hf31": [6.51, 1.76, 5.77], "Hf34": [10.37, 8.02, 5.06], "Hf35": [9.6, 9.63, 1.9], "Hf36": [1.38, 9.51, 10.56], "Hf38": [0.53, 5.05, 0.77], "Hf40": [9.96, 7.56, 8.36], "O42": [7.3, 1.13, 10.17], "O43": [5.87, 3.18, 9.61], "O46": [6.66, 9.61, 8.26], "O47": [2.1, 6.2, 0.74], "O48": [9.8, 5.88, 1.57], "O49": [5.26, 7.29, 1.32], "O50": [9.04, 8.77, 3.66], "O51": [10.3, 9.74, 8.93], "O53": [5.57, 7.35, 9.66], "O58": [4.67, 4.85, 0.18], "O59": [4.35, 9.0, 7.7], "O60": [0.2, -0.1, 5.34], "O62": [8.87, 3.97, 8.03], "O63": [4.74, 0.29, 3.28], "O64": [1.18, 3.94, 10.15], "O65": [5.62, 5.37, 7.9], "O67": [6.69, 9.28, -0.27], "O68": [3.37, 6.52, 3.41], "O69": [0.0, 8.68, 0.87], "O71": [1.12, 4.42, 2.67], "O74": [1.26, 8.66, 6.68], "O75": [8.54, 8.11, 9.8], "O76": [8.14, 6.26, 8.12], "O79": [8.18, 8.0, 1.46], "O81": [9.47, 8.77, 6.8], "O82": [0.71, 0.25, 2.57], "O84": [4.76, 2.29, 1.34], "O85": [9.55, 0.02, 0.22], "O87": [3.27, 6.93, 6.28], "O89": [5.36, 2.17, 7.39], "O90": [10.04, 6.06, 9.97], "O91": [-0.43, 1.7, 7.01], "O96": [4.78, 0.5, 9.3], "O98": [2.64, 9.69, 1.36], "O100": [7.67, 1.45, 7.61], "O101": [6.14, 7.42, 6.69], "O102": [7.55, 5.95, 10.87], "O103": [1.93, 1.12, 10.21], "O104": [3.45, 8.62, 10.14], "O105": [1.22, 8.68, 3.92], "O106": [1.08, 7.87, 9.37], "O107": [0.09, 2.37, 4.08], "O109": [5.52, 5.82, 4.69], "O111": [4.3, 4.36, 6.31], "Ba112": [5.33, -0.02, 0.94]}}]}